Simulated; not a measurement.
{"formula": "Sb2S3", "space_group": "Pnma", "property": "surface energy and band edges", "of": {"face": "(1 0 0)", "termination": "S, with Sb at 0.66 Å beneath it as cut"}, "method": {"name": "r²SCAN+rVV10 on a slab, with HSE06 for the band edges that are marked so", "program": "our DFT code", "known_error": "In our tests on ten faces, ionisation energies were on average 0.4 eV off in HSE06 and 0.8 in r²SCAN, and up to 1.1 and 1.7 too low (MgO), and seven faces' affinities 0.3 and 0.4 eV off on average, and up to 0.9 and 1.2; the surface energy is untested."}, "notes": ["Layers, chains or molecules can stay where the learned potential left them, with forces under the limit, so the outer atoms' moves are unsure.", "The cut breaks no bond between nearest neighbours.", "The slab is bare and stoichiometric. A learned potential (PET-OMat) chose its cut and starting positions, from which r²SCAN+rVV10 relaxed it, with its middle held. A reconstruction may have been missed.", "The values leave out spin–orbit coupling.", "The remaining notes are on the crystal's structure and ground state.", "The gap in r²SCAN+rVV10 is typically 20 to 30% too narrow, by our tests."], "caution": "The crystal's structure or ground state is in some doubt; see the notes after the results.", "values": {"surface_energy_J_per_m2": 0.23, "ionisation_energy_eV": 5.6, "electron_affinity_eV": 4.13, "ionisation_energy_hse06_eV": 5.77, "electron_affinity_hse06_eV": 3.95, "gap_at_face_eV": 1.47, "tensile_surface_stress_averaged_over_directions_N_per_m": 0.1, "outer_atoms_move_out_from_slab_middle_A": {"S": 0.02}}, "structure": {"cell": {"a": 11.479, "b": 3.842, "c": 11.214}, "sites": [["Sb", "4c", 0.0289, 0.25, 0.1732], ["Sb", "4c", 0.3526, 0.25, 0.965], ["S", "4c", 0.0496, 0.25, 0.6223], ["S", "4c", 0.2046, 0.25, 0.3091], ["S", "4c", 0.376, 0.25, 0.5608]], "relaxed_in": "r²SCAN+rVV10", "starting_structure": "a calculated one from the Materials Project", "slab": {"atoms": 40, "thickness_A": 23.0, "surface_cell": {"a": 3.84, "b": 11.21, "gamma": 90.0}}}, "ground_state": {"method": "r²SCAN+rVV10", "program": "our DFT code", "energy_above_hull_meV_per_atom": 0, "magnetic_order": "none"}, "notes_on_the_results": {"notes": ["The remaining notes are on the crystal's structure and ground state.", "The crystal's relaxation began in space group Pmn2_1 with 20 atoms in the primitive cell, and ended within 0.03 Å of the higher symmetry of space group Pnma.", "Only estimates put some other structures of this formula higher, so one may still be lower. They rest partly on a stored DFT result in ABINIT's r²SCAN, shifted by a fit to the scale of our DFT code's r²SCAN+rVV10, and partly on a structure that a learned potential relaxed, and DFT didn't."]}, "run_times": {"this_property": ["The learned potential PET-OMat, first guess at the structure, which DFT may not use (20 atoms): 10 s on 4 vCPUs (Intel Xeon).", "The learned potential PET-OMat, screening and relaxations of candidate slabs, 4 runs: from 75 s (at most 128 atoms, 1 face) to 4.5 min (at most 200 atoms, 1 face) on 16 vCPUs, summing to 13 min.", "Our DFT code, r²SCAN+rVV10 relaxation in a fixed cell, 8 runs (cell with vacuum): from 2.9 min (20 atoms, 10 k-points, 5 steps) to 18 min (80 atoms, 5 k-points, 11 steps) on 16 vCPUs, summing to 56 min.", "Our DFT code, r²SCAN+rVV10 single point, 5 runs (20 atoms): from 42 s (30 k-points) to 96 s (12 k-points, cell with vacuum) on 4 vCPUs, summing to 5.2 min.", "Our DFT code, r²SCAN+rVV10 single point, 11 runs (cell with vacuum): from 36 s (40 atoms, 12 k-points) to 4.3 min (60 atoms, 4 k-points) on 16 vCPUs, summing to 19 min.", "Our DFT code, r²SCAN+rVV10 single point with band energies, 4 runs (cell with vacuum): from 2.5 min (60 atoms, 12 k-points, bands at 21 k-points) to 10 min (80 atoms, 6 k-points, bands at 15 k-points) on 16 vCPUs, summing to 21 min.", "Our DFT code, r²SCAN+rVV10 single point with band energies, 2 runs (20 atoms, bands at 1 k-point): 52 s (24 k-points) and 53 s (32 k-points) on 4 vCPUs (AMD EPYC).", "Our DFT code, HSE06 single point with band energies (20 atoms, 32 k-points, bands at 1 k-point): 65 s on 32 vCPUs (AMD EPYC).", "Our DFT code, HSE06 single point, 3 runs (cell with vacuum): from 2.5 min (20 atoms, 8 k-points) to 40 min (60 atoms, 4 k-points) on 16 vCPUs, summing to 63 min.", "Our DFT code, HSE06 single point (60 atoms, 4 k-points, cell with vacuum): 32 min on 32 vCPUs (AMD EPYC).", "Together these used 64 vCPU-hours.", "These runs were for 4 cuts of its faces together."]}}